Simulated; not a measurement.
{"formula": "NiRh3", "space_group": "P4/mmm", "property": "plasma frequency and Fermi velocity", "method": {"name": "r²SCAN", "program": "The DFT code and BoltzTraP2 26.3.1", "known_error": "In our tests on 28 metals, its plasma frequencies missed the measured ones by 13% in the median and were mostly too high, most of all in the magnets Fe and FeSn, at 1.7 and 2.6 times the measured."}, "notes": ["BoltzTraP2 interpolated the bands from 1197 irreducible k-points. The sums over the Fermi surface are at 300 K, without spin–orbit coupling. The plasma frequency is Drude's, unscreened. All electrons are taken to have one mean free path λ, which isn't calculated. Correlations that make electrons heavier are left out.", "These are the figures of the magnetic order that is given, and can change much with that order."], "caution": "The crystal's structure or ground state is in some doubt; see the notes after the results.", "structure": {"cell": {"a": 2.667, "c": 7.346}, "sites": [["Ni", "1a", 0, 0, 0], ["Rh", "1b", 0, 0, 0.5], ["Rh", "2h", 0.5, 0.5, 0.2417]], "relaxed_in": "r²SCAN", "starting_structure": "a calculated one from the Alexandria database"}, "values": {"plasma_frequency_eV": 6.25, "rms_fermi_velocity_1e5_m_per_s": 4.03, "resistivity_times_mean_free_path_1e-16_ohm_m2": 5.44, "lowest_plasma_frequency_eV": 4.86, "highest_plasma_frequency_eV": 6.84, "resistivity_times_mean_free_path_along_best_axis_1e-16_ohm_m2": 4.49, "resistivity_times_mean_free_path_along_worst_axis_1e-16_ohm_m2": 9.39}, "ground_state": {"method": "r²SCAN", "program": "dft", "energy_above_hull_meV_per_atom": 32, "magnetic_order": "antiferromagnetic", "kind_of_order_is_decided_in_this_method": false}, "notes_on_the_results": {"notes": ["The plasma frequency is 6.84 eV in the ab plane and 4.86 along c, with a root mean square of 6.25. On their own k-mesh, these sums have 1.20 states per eV and atom at the Fermi level.", "The resistivity times λ is 4.49 × 10⁻¹⁶ Ω m² in the ab plane and 9.39 along c, with a harmonic mean of 5.44.", "The remaining notes are on the crystal's structure and ground state.", "Another structure of this formula, one built by analogy with a form of NiIr₃, in space group I4/mmm, lies 16 meV per atom below the crystal.", "The magnetic order is undecided, since the lowest states are too close to rank with confidence. DFT often gives a metal weak moments that the real one lacks, so this one's may not be real."]}, "run_times": {"this_property": ["r²SCAN single point with band energies, 10 runs (8 atoms, 1,944 k-points, spin-polarised): from 17 s (bands at 399 k-points) to 43 s (bands at 320 k-points) on 16 vCPUs, summing to 5.0 min.", "BoltzTraP2, band interpolation and Boltzmann transport, 4 runs (8 atoms): from 12 s (36 bands, 84 irreducible k-points) to 36 s (38 bands, 1,197 irreducible k-points) on 4 vCPUs (AMD EPYC), summing to 86 s.", "Together these used 86 vCPU-minutes."]}}